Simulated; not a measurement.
{"formula": "Cs2Co3RhF12", "space_group": "C2/m", "property": "band gap", "method": {"name": "HSE06, without phonons or spin–orbit coupling", "program": "dft", "known_error": "In our tests on 44 magnetic insulators of 3d metals, HSE06 missed the measured gap, mostly an edge of absorption, by 0.7 eV on average, and was usually too wide."}, "notes": ["The least direct gap is taken within one spin.", "HSE06 can hold up moments and open a false gap in a compound that is really a metal, as many with one d electron or a mixed valence are.", "Coordinates of k are in the reciprocal axes of the conventional cell.", "The remaining notes are on the crystal's structure and ground state.", "r²SCAN+U can choose the wrong magnetic order, or give one to a crystal that really has none.", "With a U, an order of the d orbitals can distort a crystal far more than it really does."], "caution": "Some of these results are doubtful; see the notes after them.", "values": {"band_gap_eV": 0.57, "gap_type": "between opposite spins", "valence_top_at": "zone-boundary point k = (1, 0, 0)", "conduction_bottom_at": "zone-boundary point k = (1, 0, 0)", "least_direct_gap_eV": 1.25, "least_direct_gap_at": "zone-boundary point k = (1, 0, 0)", "sizes_of_the_largest_moments_within_atomic_spheres_μB": {"Co": 3.19}}, "structure": {"cell": {"a": 12.696, "b": 7.328, "c": 7.405, "beta": 125.09}, "sites": [["Cs", "4i", 0.3789, 0, 0.64], ["Co", "2a", 0, 0, 0], ["Co", "4e", 0.25, 0.25, 0], ["Rh", "2c", 0, 0, 0.5], ["F", "4i", 0.0702, 0, 0.3222], ["F", "4i", 0.3165, 0, 0.0632], ["F", "8j", 0.1233, 0.1936, 0.0676], ["F", "8j", 0.125, 0.1969, 0.6719]], "relaxed_in": "r²SCAN+U (U = 2.3 eV on Co)", "starting_structure": "a calculated one from the Alexandria database"}, "ground_state": {"method": "r²SCAN+U", "program": "dft", "energy_above_hull_meV_per_atom": 7, "band_gap_eV": 0.0, "magnetic_order": "ferrimagnetic", "kind_of_order_is_decided_in_this_method": false}, "notes_on_the_results": {"notes": ["The valence top is in the minority spin, and the conduction bottom in the other.", "HSE06's run for the gap ends with other moments than the ground state's: the net moment per formula unit goes from 2.96 to 2.00 μB.", "The structure was relaxed as a metal's, since r²SCAN+U leaves it no gap.", "The remaining notes are on the crystal's structure and ground state.", "The crystal's structure is within 0.1 Å of space group R-3m.", "The crystal's relaxation began in space group R-3m with 18 atoms in the primitive cell, and didn't keep that symmetry.", "The magnetic order is undecided, since the lowest states are too close to rank with confidence.", "The ground state's Fermi level lies about 0.2 eV below a gap of about 2.0 eV, with 1 hole between them for every 18 atoms.", "The crystal comes out as a metal with its U, which suits insulators: a U favours moments, and an order of charges or orbitals that would open a gap can be missed."]}, "run_times": {"this_property": ["HSE06 single point with band energies, 3 runs (18 atoms, 60 k-points, spin-polarised): from 2.9 min (bands at 4 k-points) to 4.2 min (bands at 5 k-points) on 16 vCPUs (Intel Xeon), summing to 11 min.", "PBEsol+U single point, 2 runs (18 atoms, 2×2×2 k-mesh, spin-polarised): 11 to 27 s each on 4 vCPUs (Intel Xeon).", "PBEsol+U search for the lowest filling of the orbitals (18 atoms, 2×2×2 k-mesh, spin-polarised, light settings): 8.3 min on 4 vCPUs (Intel Xeon).", "Together these used 3.5 vCPU-hours."]}}